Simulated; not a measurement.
{"formula": "Sc2Ni", "space_group": "Fd-3m", "property": "surface energy and work function", "of": {"face": "(1 0 0)", "terminations": ["4 Sc, with Sc at 0.77 Å beneath it as cut", "Sc, with 2 Ni at 0.25 Å beneath it as cut"]}, "method": {"name": "r²SCAN on a slab", "program": "dft", "known_error": "In our r²SCAN tests, work functions were 0.2 eV too low on average and up to 0.7 (37 faces of 16 crystals), and five elements' mean surface energies within 21% of measurement; compounds' are untested."}, "notes": ["The slab has no spin, so any moment that Ni would take up at the face is left out.", "The surface stress is rough: in our test on one face of a metal, it went from 0.8 to 1.9 N/m with the mesh and the thickness.", "The cut breaks 27.5 Sc–Sc (3.12 to 3.21 Å), 22.0 Sc–Ni (2.62 to 3.12 Å) and 5.5 Ni–Ni (2.89 Å) bonds per nm², for the two new faces together.", "The slab's two sides differ, so its energy and stress are their means, and any pair of numbers is in the order of the terminations.", "The slab is bare and stoichiometric. A learned potential (PET-OMat) chose its cut and starting positions, from which r²SCAN relaxed it, with its middle held. A reconstruction may have been missed, and no other thickness was tried.", "The remaining notes are on the crystal's structure and ground state.", "A real form can lie above another if it is made at high pressure or temperature. DFT can also misrank two forms, as r²SCAN puts rutile above anatase, and hcp Co above bcc."], "caution": "Some of these results are doubtful; see the notes after them.", "values": {"mean_surface_energy_J_per_m2": 1.53, "work_function_eV": [3.13, 3.07], "mean_tensile_surface_stress_averaged_over_directions_N_per_m": 1.6, "outer_atoms_move_out_from_slab_middle_A": [{"Sc": -0.09}, {"Sc": -0.14}]}, "structure": {"origin_choice": 2, "cell": {"a": 12.063}, "sites": [["Sc", "16c", 0, 0, 0], ["Sc", "48f", 0.4389, 0.125, 0.125], ["Ni", "32e", 0.2097, 0.2097, 0.2097]], "relaxed_in": "r²SCAN", "starting_structure": "a calculated one from the Materials Project", "slab": {"atoms": 48, "thickness_A": 12.1, "surface_cell": {"a": 8.53, "b": 8.53, "gamma": 90.0}}}, "ground_state": {"method": "r²SCAN", "program": "dft", "energy_above_hull_meV_per_atom": 16, "magnetic_order": "none"}, "notes_on_the_results": {"notes": ["Another cut of this face, which the learned potential puts about as low or lower, wasn't calculated to the end or failed a check.", "The remaining notes are on the crystal's structure and ground state.", "The crystal lies 16 meV per atom above another structure of this formula, one built by analogy with a form of Sc₂Pt, in space group Pnma."]}, "run_times": {"this_property": ["The learned potential PET-OMat, first guess at the structure, which DFT may not use (24 atoms): 8 s on 4 vCPUs (AMD EPYC).", "The learned potential PET-OMat, screening and relaxations of candidate slabs, 4 runs: from 81 s (at most 112 atoms, 1 face) to 3.9 min (at most 112 atoms, 6 faces) on 16 vCPUs, summing to 9.5 min.", "r²SCAN relaxation in a fixed cell, 7 runs (cell with vacuum): from 66 s (48 atoms, 25 k-points, 6 steps) to 7.7 min (96 atoms, 15 k-points, 13 steps) on 16 vCPUs (AMD EPYC), summing to 29 min.", "r²SCAN single point, 12 runs: from 50 s (24 atoms, 539 k-points) to 5.1 min (96 atoms, 28 k-points, cell with vacuum) on 16 vCPUs (AMD EPYC), summing to 30 min.", "Together these used 18 vCPU-hours.", "These runs were for 7 cuts of its faces together."]}}